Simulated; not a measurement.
{"formula": "TbPdAl", "space_group": "P-62m", "property": "optical response and colour of a metal", "method": {"name": "r²SCAN", "program": "our DFT code", "known_error": "In our tests on 21 metals, its reflectance near 633 nm missed the measured one by 4 percentage points in the median, but by 19 to 28 in copper, TiN and AuAl₂, and in an earlier test by 38 in VN."}, "notes": ["The spectrum is that of independent particles, without local fields or spin–orbit coupling. The free electrons' damping isn't calculated, but taken as 0.1 eV. The transitions between bands are smeared by 0.1 eV, and their lifetimes, which would smooth peaks and dips, are left out.", "A reflectance is a flat surface's at normal incidence, and the colour is that of its mirror reflection in daylight. They and ε are means over polarisations. The film is free-standing and has that mean ε, and the sunlight is AM1.5G. The sphere is far smaller than the wavelength, and a value for a range is a mean over photon energy.", "The 4f electrons of Tb are held in the core, so every transition from or to them is missing.", "The lowest plasmon is taken as the first energy at which ε₁ rises through zero with an ε₂ under 2, or under 5 if that zero is sharp. The strongest peak of energy loss can lie far higher. Over 8 eV ε₁ often grazes zero, so the plasmon can be many eV wide, and another zero could have counted. Its energy hasn't been tested against measurement.", "The remaining notes are on the crystal's structure and ground state.", "A real form can lie above another if it is made at high pressure or temperature. DFT can also misrank two forms, as r²SCAN puts rutile above anatase, and hcp Co above bcc.", "Tb is calculated as trivalent, with its 4f electrons held in the core, so their moment and levels are left out. Its PAW file is pslibrary's, regenerated with an added f projector that was set by agreement with VASP."], "caution": "The crystal's structure or ground state is in some doubt; see the notes after the results.", "structure": {"cell": {"a": 7.062, "c": 4.131}, "sites": [["Tb", "3f", 0.4172, 0, 0], ["Pd", "1a", 0, 0, 0], ["Pd", "2d", "1/3", "2/3", 0.5], ["Al", "3g", 0.7671, 0, 0.5]], "relaxed_in": "r²SCAN", "starting_structure": "a calculated one from the Materials Project"}, "values": {"unscreened_plasma_energy_of_free_electrons_eV": 3.79, "least_unscreened_plasma_energy_over_polarisations_eV": 3.03, "polarisation_of_plasmon_and_onset": "along c", "lowest_plasmon_eV": 14.06, "interband_onset_eV": null, "reflectance_percent": {"450 nm": 49, "550 nm": 48, "633 nm": 52, "650 nm": 52}, "permittivity_at_633_nm": {"ε1": -1.4, "ε2": 16}, "interband_ε2": {"0.5 eV": 67, "0.75 eV": 56, "1 eV": 39, "1.25 eV": 25, "1.5 eV": 17, "2 eV": 15, "3 eV": 11, "5 eV": 6.6}, "plasmonic_quality_−ε1/ε2_at_633_nm": 0.09, "colour_CIELAB": {"L*": 75, "a*": 3, "b*": 1, "C*": 3}, "sunlight_absorbed_by_an_opaque_piece_percent": 41, "daylight_through_a_10_nm_film_percent": 31, "width_of_hyperbolic_range_eV": 0.0, "absorption_of_a_small_sphere_in_water_um2_per_um3": {"400 to 700 nm": 19, "700 to 1350 nm": 6.7}, "mean_interband_ε2_from_800_to_2500_nm": 39}, "ground_state": {"method": "r²SCAN", "program": "our DFT code", "energy_above_hull_meV_per_atom": 11, "magnetic_order_without_4f_moments": "none"}, "notes_on_the_results": {"notes": ["The free electrons' plasma energy is 3.79 eV (3.0 across c and 5.0 along c). The plasmon is given for light polarised along c, where the crystal conducts best. That polarisation's ε₁ first rises through zero at 1.63 eV, but with an ε₂ of 9.0 that is too damped to count as a plasmon. The lowest zero that is sharp, or has little loss, is the plasmon at 14.06 eV.", "Up to 8 eV, the mean ε₂ of the transitions between bands has a local peak of 7.4 at 5.4 eV. For light polarised along c, the ε₂ of the transitions between bands is already over 1 at 0.3 eV, the lowest energy that is looked at, so no onset is given. A clear window, in which it stays under 1 just above the plasmon, is looked for only where the plasmon lies under 5 eV.", "At 633 nm, by axis, ε is −2.5 + 15i across c and 0.98 + 18i along c.", "The absorption of a small sphere of it in water has no strong, clear peak between 0.5 and 5 eV, but rises to 66 μm² per μm³ by 5 eV. The sphere's plasmon needs ε₁ near −3.5 and a small ε₂.", "From 2.96 eV to 3.82 eV, ε₁ is negative for one polarisation and positive for another, and that is the widest of several such stretches. But to count as hyperbolic it has to be larger in size than ε₂ in both, and no such range is 0.05 eV wide. Within that stretch it comes nearest at 3.16 eV, where ε is −2.7 + 12i across c and 3.8 + 10i along c.", "The remaining notes are on the crystal's structure and ground state.", "The crystal lies 11 meV per atom above another structure of this formula, one from the Materials Project in space group Pnma."]}, "run_times": {"this_property": ["Our DFT code, r²SCAN single point with independent-particle optics (9 atoms, 396 k-points, 82 empty bands): 15 min on 4 vCPUs (AMD EPYC)."]}}